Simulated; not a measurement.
{"formula": "BaGeO3", "space_group": "P2_12_12_1", "property": "Bader charges", "method": {"name": "r²SCAN, with Bader's analysis of the density", "program": "our DFT code", "known_error": "In our tests on over 100 crystals, our DFT code's and VASP's mean charges of an element differed by 0.01 e in the median, and by about 0.3 e at most, in perchlorates, where our DFT code's match a calculation with all the electrons."}, "notes": ["A Bader charge is not an oxidation state: in a salt it's usually smaller, and in an alloy it also counts how the atoms share the space.", "Our own script averages the atoms' charges, and gives any maximum of the density on a bond between two like atoms of a non-metal or metalloid to those atoms.", "The remaining notes are on the crystal's structure and ground state.", "A real form can lie above another if it is made at high pressure or temperature. DFT can also misrank two forms, as r²SCAN puts rutile above anatase, and hcp Co above bcc.", "The gap in r²SCAN is typically 20 to 30% too narrow, by our tests."], "structure": {"cell": {"a": 4.625, "b": 5.733, "c": 12.88}, "sites": [["Ba", "4a", 0.2239, 0.1832, 0.3606], ["Ge", "4a", 0.1745, 0.8072, 0.5761], ["O", "4a", 0.2096, 0.2864, 0.9491], ["O", "4a", 0.2371, 0.1025, 0.5884], ["O", "4a", 0.2446, 0.6154, 0.6757]], "relaxed_in": "r²SCAN", "starting_structure": "a calculated one from the Materials Project"}, "values": {"mean_charges_e": {"Ba": 1.65, "Ge": 2.4, "O": -1.35}, "mean_basin_volumes_Å3": {"Ba": 25.7, "Ge": 8.0, "O": 17.2}}, "ground_state": {"method": "r²SCAN", "program": "our DFT code", "energy_above_hull_meV_per_atom": 15, "magnetic_order": "none"}, "notes_on_the_results": {"notes": ["The remaining notes are on the crystal's structure and ground state.", "The crystal lies 15 meV per atom above another structure of this formula, one from OQMD in space group C2/c."]}, "run_times": {"this_property": ["Our DFT code, r²SCAN single point with Bader charges (20 atoms, 120 k-points): 52 s on 4 vCPUs (AMD EPYC)."]}}